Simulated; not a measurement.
{"formula": "InSb", "space_group": "F-43m", "property": "an insulator's gap by GW with its levels iterated, and r²SCAN's screening held", "method": {"name": "evGW₀, starting from the crystal as relaxed in r²SCAN+rVV10", "program": "Our DFT code; VASP 6.6.1", "in_general": "The quasiparticle levels are put back into the Green's function until they reproduce themselves, while the orbitals and the screening stay r²SCAN's. That suits s and p semiconductors, and fails where r²SCAN's bands are poor. Spin–orbit coupling and phonons are left out. On nine simple solids it missed measured gaps, with phonons' effect removed, by 0.1 eV on average and 0.4 at worst. Our DFT code calculates the first step and VASP the further cycles. Our own scripts extrapolate the first step in plane waves and k-points, add the cycles' change, and interpolate onto denser bands."}, "values": {"band_gap_by_evGW₀_in_eV": null, "least_direct_gap_by_evGW₀_in_eV": null}, "structure": {"cell": {"a": 6.522}, "sites": [["In", "4a", 0, 0, 0], ["Sb", "4c", 0.25, 0.25, 0.25]], "relaxed_in": "r²SCAN+rVV10", "starting_structure": "a measured one from the Crystallography Open Database"}, "notes_on_the_results": {"notes": ["evGW₀: no result, since r²SCAN, from which it starts, or one of its cycles leaves this crystal with no gap, or one under 0.1 eV, and so would screen it as a metal."]}, "run_times": {"this_calculation": ["Our DFT code, G₀W₀@r²SCAN quasiparticle energies with their ground state, 4 runs (2 atoms, 171 bands, 100 eV screening cutoff): from 3 s (2×2×2 k-mesh) to 30 s (5×5×5 k-mesh) on 4 vCPUs (Intel Xeon), summing to 54 s."]}}